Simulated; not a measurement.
{"formula": "C16H12FeO2Se", "space_group": "P-1", "property": "band gap", "method": {"name": "HSE06, without phonons or spin–orbit coupling, but for the values that name the coupling", "program": "dft", "known_error": ""}, "notes": ["If this gap lies between the filled and the empty d levels of Fe, HSE06 may overstate it, since in pyrite it sets such levels over 1 eV farther apart than GW does (Zhang and Jiang, 2021, Front. Chem. 9, 747972).", "HSE06's band edges were sought on its k-mesh, at points where the ground state's bands lie at or near their edges, and where its own levels pointed to a narrower gap. So a place that symmetry doesn't fix is usually taken from those bands, and is only rough.", "Coordinates of k are in the reciprocal axes of the conventional cell."], "values": {"band_gap_eV": 2.73, "gap_type": "indirect, but nearly direct", "valence_top_at": "zone-boundary point k = (0.5, 0, 0)", "conduction_bottom_at": "near k = (0.17, 0, −0.5)", "least_direct_gap_eV": 2.75, "least_direct_gap_at": "near k = (0.24, 0.01, −0.57)", "band_gap_with_spin_orbit_eV": 2.73}, "structure": {"cell": {"a": 6.418, "b": 8.739, "c": 12.94, "alpha": 105.72, "beta": 96.29, "gamma": 96.79}, "sites": [["Fe", "2i", 0.1962, 0.1492, 0.3442], ["H", "2i", 0.0144, 0.3585, 0.509], ["H", "2i", 0.0735, 0.1597, 0.0433], ["H", "2i", 0.0686, 0.2702, 0.948], ["H", "2i", 0.087, 0.4505, 0.3291], ["H", "2i", 0.1192, 0.6508, 0.8467], ["H", "2i", 0.188, 0.5315, 0.0957], ["H", "2i", 0.2229, 0.113, 0.9358], ["H", "2i", 0.3495, 0.2369, 0.5723], ["H", "2i", 0.3682, 0.7529, 0.5659], ["H", "2i", 0.4265, 0.8428, 0.957], ["H", "2i", 0.4677, 0.3789, 0.2836], ["H", "2i", 0.5072, 0.2764, 0.7918], ["C", "2i", 0.0278, 0.7622, 0.3129], ["C", "2i", 0.0748, 0.9123, 0.6988], ["C", "2i", 0.1158, 0.3379, 0.7458], ["C", "2i", 0.1547, 0.3499, 0.4702], ["C", "2i", 0.1711, 0.2122, 0.9934], ["C", "2i", 0.1919, 0.3959, 0.3745], ["C", "2i", 0.2643, 0.0431, 0.2211], ["C", "2i", 0.2717, 0.6112, 0.8582], ["C", "2i", 0.2906, 0.4495, 0.8103], ["C", "2i", 0.3331, 0.286, 0.5043], ["C", "2i", 0.3391, 0.4902, 0.109], ["C", "2i", 0.3574, 0.3293, 0.0617], ["C", "2i", 0.3947, 0.3604, 0.3514], ["C", "2i", 0.4451, 0.7191, 0.9203], ["C", "2i", 0.4816, 0.2906, 0.4307], ["C", "2i", 0.4895, 0.4007, 0.8278], ["O", "2i", 0.2541, 0.9495, 0.7278], ["O", "2i", 0.3057, 0.9701, 0.1399], ["Se", "2i", 0.233, 0.9138, 0.4038]], "relaxed_in": "r²SCAN+rVV10", "starting_structure": "a measured one from the Crystallography Open Database"}, "ground_state": {"method": "r²SCAN+rVV10", "program": "dft", "energy_above_hull_meV_per_atom": 271, "band_gap_eV": 1.65, "magnetic_order": "none"}, "notes_on_the_results": {"notes": ["Spin–orbit coupling doesn't change the gap in r²SCAN on this structure, and so is taken not to change HSE06's.", "The remaining notes are on the crystal's structure and ground state.", "Its volume ends 8% smaller than in the measured structure from which it began. The calculation leaves out thermal and zero-point expansion."]}, "run_times": {"this_property": ["HSE06 single point with band energies (64 atoms, 18 k-points, bands at 10 k-points): 94 s on 32 vCPUs (Intel Xeon).", "r²SCAN single point, 2 runs (64 atoms): 9 s (24 k-points) and 19 s (72 k-points) on 16 vCPUs (AMD EPYC).", "r²SCAN single point with band energies, 3 runs (64 atoms, 24 k-points): from 16 s (bands at 15 k-points) to 24 s (bands at 62 k-points) on 16 vCPUs (AMD EPYC), summing to 64 s.", "r²SCAN+SOC single point with band energies (64 atoms, 24 k-points, with a search for the band edges over many further k-points): 37 s on 16 vCPUs (AMD EPYC).", "Together these used 85 vCPU-minutes.", "Of these, the runs added for a study of the band edges with spin–orbit coupling (methods run: r²SCAN, r²SCAN+SOC) used 34 vCPU-minutes.", "A calculation may also rest on runs that weren't added for it."]}}